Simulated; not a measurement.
{"material": "amorphous Si₂₂Te₇₈ oxide", "family": "optical oxide films and glasses", "design": {"base": "Te", "second": "Si", "second_percent": 22, "third": null, "third_percent": 0, "fourth": null, "fourth_percent": 0}, "nominal_atomic_percent": {"O": 66.67, "Si": 7.33, "Te": 26.0}, "method": "One cell of this glass, which learned potentials quenched from the melt and DFT then relaxed. One cell's values scatter about the glass's. Springs kept the hot anions from pairing. So fast a quench leaves more disorder than a real glass has, and the composition may really crystallise or unmix. VASP then calculated the cells in r²SCAN+rVV10 at one k-point, without spin. A cell counts as relaxed if no force is over 0.15 eV/Å. A learned potential proposes how the ions follow a strain or a field, and directions in which it slides are pinned. That can leave one cell's modulus a fifth too high. The moduli are Voigt's averages, an upper bound. Neighbours are counted within 1.32 times the cation's usual distance to its three nearest anions, and their means are over the cations. The mean bond length averages each kind of bond's median. The formation energy is from the elements' crystals and molecules, whose runs had their own cutoff and k-meshes, with no correction. The electrons' responses are plain r²SCAN's. The spectrum is of independent electrons on a finer mesh, with the empty bands raised by HSE06's shift. Tauc's line is fitted where α is 30,000 to 200,000 per cm, and no gap is given where it ends well below the cells' lowest transitions. The index is at 633 nm, from ε∞ in a finite field, with that spectrum's dispersion.", "check_against_measurements": {"summary": "Against measurements on dense films and bulk glasses of oxides and oxynitrides, this method's mean error, and its root-mean-square error in a change, were: density 1% low and 5% (45 cases); Young's modulus 18% low and 21% (29 cases); index 1% high and 3% (34 cases); dielectric constant κ 3% low and 37% (76 cases); Tauc gap 13% low and 23% (31 cases, and 1 with no value). Over amorphous materials of all sorts, they were 1% high and 2% for 50 bond lengths, and 1% high and 13% for 53 coordination numbers. No formation energy or thermal conductivity was compared.", "properties": {"density": {"bar": "met", "least_change_taken_as_resolved": "12%"}, "Young's modulus": {"bar": "missed, with an error in a change of 21% (23% among films), against a bar of 11% and 64% for predicting no change", "least_change_taken_as_resolved": "26%"}, "refractive index": {"bar": "missed, with an error in a change of 4.1% among films, against a bar of 3.5% and 19% for predicting no change", "least_change_taken_as_resolved": "7%"}, "dielectric constant κ": {"bar": "missed, with an error in a change of 37% (45% among films), against a bar of 15% and 90% for predicting no change", "least_change_taken_as_resolved": "57%"}, "Tauc gap": {"bar": "missed, with an error in a change of 23%, against a bar of 9% and 39% for predicting no change", "least_change_taken_as_resolved": "26%"}, "mean bond length": {"bar": "missed, with an error in a change of 2.7% among films, against a bar of 2% and 22% for predicting no change", "least_change_taken_as_resolved": "4%"}, "mean coordination number": {"bar": "missed, with an error in a change of 13% (15% among films), against a bar of 10% and 69% for predicting no change", "least_change_taken_as_resolved": "17%"}}}, "atoms_in_the_cell": {"O": 66, "Si": 7, "Te": 26}, "density_g_per_cm3": 5.027, "youngs_modulus_gpa": 48.698, "mean_coordination": 4.121, "mean_bond_length_angstrom": 1.897, "formation_energy_ev_per_atom": -1.468, "static_dielectric_constant": 16.684, "refractive_index": 2.059, "tauc_gap_ev": 3.432, "bulk_modulus_gpa": 33.602, "shear_modulus_gpa": 19.348, "electronic_dielectric_constant": 4.013, "hse06_gap_between_levels_at_gamma_ev": 3.655, "failures": [], "structure_from_the_learned_potential": {"cubic_cell_side_angstrom": 11.272, "positions_angstrom": {"O": [[3.259, 6.109, 3.491], [3.985, 3.633, 9.504], [5.929, 8.476, 5.598], [5.929, 10.878, 4.278], [3.34, 9.082, 10.651], [8.067, 6.048, 8.38], [5.25, 4.168, 3.501], [1.16, 5.479, 5.123], [2.06, 1.681, 10.105], [6.409, 1.969, 5.362], [10.72, 7.54, 10.066], [1.855, 3.283, 3.288], [9.345, 2.564, 8.765], [8.228, 8.755, 1.328], [10.86, 7.935, 4.877], [2.106, 1.127, 6.255], [9.171, 2.928, 5.764], [7.337, 9.029, 7.766], [5.376, 2.388, 0.659], [4.531, 5.848, 5.868], [4.887, 0.839, 9.655], [0.487, 10.214, 6.157], [11.027, 1.211, 5.088], [10.568, 3.968, 1.998], [9.446, 5.259, 4.356], [8.33, 6.957, 5.964], [4.858, 3.466, 6.883], [8.064, 9.244, 3.902], [4.305, 6.239, 10.576], [6.982, 2.228, 7.825], [6.199, 5.433, 1.173], [4.538, 11.104, 0.903], [3.91, 7.438, 7.993], [10.158, 8.408, 7.671], [0.572, 3.426, 8.234], [10.699, 3.669, 10.755], [2.404, 0.74, 3.156], [0.399, 1.574, 1.44], [6.34, 4.529, 9.984], [1.883, 4.109, 0.802], [3.557, 9.246, 2.574], [8.581, 0.394, 5.187], [6.578, 10.261, 10.317], [2.52, 4.909, 7.479], [7.462, 1.655, 10.373], [5.131, 8.532, 0.88], [10.794, 9.318, 1.465], [9.34, 10.811, 10.947], [1.497, 5.371, 9.9], [0.098, 6.047, 7.856], [4.7, 0.254, 6.635], [3.068, 10.278, 4.867], [7.146, 6.967, 3.343], [8.406, 0.057, 8.47], [0.021, 0.884, 7.811], [8.71, 5.977, 1.629], [7.245, 0.215, 1.425], [2.092, 10.304, 1.065], [9.306, 2.024, 3.233], [2.283, 7.682, 5.833], [7.142, 4.483, 6.197], [7.111, 7.326, 10.539], [1.373, 8.322, 8.466], [7.998, 3.467, 1.242], [1.45, 7.479, 0.89], [0.443, 5.814, 2.805]], "Si": [[9.478, 1.674, 4.804], [0.571, 0.59, 6.344], [11.218, 7.525, 8.545], [8.047, 1.621, 8.879], [3.787, 9.628, 0.919], [1.166, 4.934, 8.398], [6.4, 3.066, 6.567]], "Te": [[0.436, 5.214, 0.28], [3.488, 1.886, 8.906], [1.571, 7.007, 3.996], [11.146, 2.066, 9.426], [9.061, 10.5, 1.535], [9.655, 2.441, 1.335], [6.185, 8.872, 3.747], [1.952, 10.164, 3.105], [7.341, 4.803, 2.544], [3.796, 4.574, 4.539], [2.788, 8.754, 7.234], [6.724, 0.115, 5.942], [7.918, 5.668, 10.234], [5.043, 7.994, 10.322], [2.12, 2.282, 1.63], [3.655, 0.794, 5.131], [10.066, 9.201, 5.927], [9.055, 4.903, 6.184], [6.009, 0.726, 0.039], [8.242, 9.72, 9.562], [4.869, 4.417, 0.045], [0.116, 4.22, 3.872], [0.776, 8.947, 0.018], [8.927, 7.538, 2.784], [4.363, 5.321, 7.734], [6.848, 7.346, 7.057]]}}, "structure_relaxed_by_dft": {"cubic_cell_side_angstrom": 11.471, "positions_angstrom": {"O": [[3.148, 6.154, 3.68], [3.962, 3.888, 9.591], [6.335, 8.963, 5.562], [6.177, 11.227, 4.333], [3.498, 9.368, 10.689], [8.069, 5.933, 8.474], [5.104, 4.232, 3.558], [1.002, 5.566, 5.239], [2.261, 1.853, 10.496], [6.4, 2.005, 5.581], [11.011, 7.565, 10.189], [1.731, 3.327, 3.363], [9.709, 2.625, 8.823], [8.666, 8.499, 1.374], [11.092, 8.145, 4.932], [2.079, 0.992, 6.41], [9.187, 3.048, 5.745], [7.753, 9.223, 7.763], [5.237, 2.775, 0.553], [4.604, 5.851, 5.974], [5.145, 1.224, 9.777], [0.376, 10.361, 6.411], [11.092, 1.256, 5.564], [10.639, 3.92, 2.114], [9.524, 5.324, 4.447], [8.481, 7.06, 6.042], [5.008, 3.57, 7.149], [8.458, 9.261, 3.907], [4.444, 6.617, 10.783], [7.313, 2.443, 7.925], [6.261, 5.447, 1.227], [4.408, 0.1, 0.634], [4.084, 7.671, 7.948], [10.445, 8.338, 7.718], [0.856, 3.394, 8.461], [10.982, 3.89, 10.773], [2.241, 0.667, 3.156], [0.379, 1.679, 1.348], [6.291, 4.753, 10.185], [1.857, 4.216, 0.875], [3.852, 9.747, 2.491], [8.62, 0.419, 5.469], [6.656, 10.433, 10.196], [2.61, 5.105, 7.624], [7.692, 2.032, 10.514], [5.301, 8.955, 0.724], [11.135, 9.306, 1.302], [9.158, 10.947, 11.387], [1.622, 5.475, 10.092], [0.11, 5.967, 8.062], [4.677, 0.188, 6.63], [3.069, 10.422, 4.879], [7.291, 6.947, 3.377], [8.609, 0.225, 8.712], [0.23, 0.821, 8.216], [8.79, 5.786, 1.764], [7.357, 10.709, 2.045], [2.138, 10.301, 0.991], [9.68, 1.73, 3.432], [2.277, 7.735, 5.901], [7.201, 4.589, 6.194], [7.254, 7.5, 10.573], [1.474, 8.208, 8.543], [7.995, 3.224, 1.706], [1.573, 7.438, 0.717], [0.352, 5.867, 2.902]], "Si": [[9.588, 1.655, 5.071], [0.529, 0.525, 6.674], [0.001, 7.494, 8.651], [8.298, 1.821, 9.064], [3.918, 10.014, 0.757], [1.288, 4.966, 8.591], [6.542, 3.171, 6.717]], "Te": [[0.495, 5.337, 0.196], [3.543, 2.066, 9.174], [1.465, 7.072, 4.146], [11.395, 2.203, 9.68], [9.281, 10.313, 1.696], [9.702, 2.369, 1.622], [6.598, 9.51, 3.441], [2.1, 10.259, 3.023], [7.3, 4.883, 2.698], [3.738, 4.642, 4.685], [2.788, 8.824, 7.299], [6.732, 0.156, 6.12], [7.955, 5.789, 10.313], [5.202, 8.329, 10.395], [2.062, 2.375, 1.678], [3.544, 0.74, 5.216], [10.23, 9.274, 6.085], [9.081, 5.043, 6.286], [6.036, 1.112, 0.062], [8.371, 10.038, 9.706], [4.846, 4.733, 0.031], [0.001, 4.284, 3.935], [0.879, 8.94, 11.368], [9.097, 7.342, 2.918], [4.479, 5.392, 7.869], [6.928, 7.771, 6.909]]}}, "run_times": ["melt and quench on the learned potential PET-MAD-S 1.6 (with VASP's single points, to correct its pressure), 6 runs (99 to 102 atoms): 3,096 to 5,848 s each on 4 vCPUs (AMD EPYC, Intel Xeon).", "r²SCAN+rVV10 relaxation in VASP, 6 runs (99 to 102 atoms): 457 to 1,050 s each on 16 vCPUs (AMD EPYC, Intel Xeon).", "r²SCAN response to a field in VASP, 4 runs (99 to 102 atoms): 812 to 2,603 s each on 16 vCPUs (AMD EPYC, Intel Xeon).", "r²SCAN response to a field in VASP (again, by damped steps, as the Born charges had missed their sum rule) (99 atoms): 2,524 s on 16 vCPUs (Intel Xeon).", "r²SCAN+rVV10 force constants in VASP, 4 runs (99 to 102 atoms): 335 to 624 s each on 16 vCPUs (AMD EPYC, Intel Xeon).", "r²SCAN+rVV10 elastic constants in VASP, 5 runs (99 to 102 atoms): 904 to 1,732 s each on 16 vCPUs (AMD EPYC, Intel Xeon).", "HSE06 levels in VASP, 4 runs (99 to 102 atoms): 130 to 209 s each on 16 vCPUs (AMD EPYC, Intel Xeon).", "r²SCAN optical spectrum in VASP, 4 runs (99 to 102 atoms): 353 to 874 s each on 16 vCPUs (AMD EPYC, Intel Xeon).", "r²SCAN+rVV10 elastic constants in VASP, with no result: 943 s on 16 vCPUs (AMD EPYC)."]}